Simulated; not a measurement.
{"material": "amorphous SiO₂/largely crystalline HfO₂ with an oxide layer of Nb, at 3.6×10¹⁴ cations/cm²", "family": "thinner and thicker dipole layers between amorphous silica and largely crystalline hafnia", "design": {"dopant": "Nb", "codopant": null, "share": 50, "cations": 4}, "added_cations_1e14_per_cm2": {"Nb": 3.63}, "method": "Learned potentials made this structure. NEP89 quenched the two films, and PET-MAD relaxed them, and then, with every mass set to 25 u, melted the middle of the stack at 5000 K, held it at 3200 K for 4.5 ps, cooled it to 1400 K in 9 ps and then to 100 K, and relaxed it. r²SCAN at 500 eV (PAW, Γ point, dipole correction) then relaxed it for up to 12 steps, towards 0.12 eV/Å. Atoms tagged 0 stayed where the potentials put them, and those tagged 2 moved as one body. The undoped stacks' and crystalline oxides' values were calculated beforehand in the DFT code, with the same PAW files. A threshold shift is the vacuum step of a blank, which is the same stack with a layer of HfO₂, less this stack's. The blank's layer has as many cations as this one. What HSE06 adds to the blank is taken from a blank with eight. No cell was tested for whether bonds still join the silica to the hafnia.", "check_against_measurements": "At this dose the method failed its check. With La, Al and Y, mean shifts from the blank were 0.165 V off, where predicting no shift gives 0.166, though the three came out in the measured order. From the stack with no layer, which wasn't the check's zero, they were 0.05 V off. The measured values were interpolated or scaled from other doses, and the other elements and quantities are unchecked at this one. No measured shift was compared for Nb.", "limits": "There is no silicon channel, gate metal or fixed charge, and the layer was put at the interface by hand. The potentials have no explicit long-range electrostatics. PET-MAD's energies favour large dipoles more than r²SCAN's do, so it probably exaggerates differences between layers. The slab's free faces can set its gap. The melt's height is fixed by an assumed volume for each oxide, which the added thickness mostly repeats.", "note": "This is one small glass. Its step scatters from glass to glass by 0.6 to 1.2 V, depending on the layer, so only the mean of many is a prediction. A state's shares are as the DFT code divides it among the atoms, and another division would give other shares.", "zero_of_the_shifts": "The blank only adds HfO₂ to HfO₂, which should shift nothing, yet its vacuum step lies 0.21 ± 0.05 V from that of the stack with no layer, for an unknown cause. So the zero of these shifts is unsure by about that much, and those from the blank were mostly more negative than the measured ones.", "threshold_shift_of_all_cells_V": {"mean": -0.245, "standard_error": 0.067, "cells": 128, "mean_from_the_stack_with_no_layer": -0.032}, "r2SCAN": {"vacuum_step_hafnia_less_silica_eV": -0.686, "slab_gap_eV": 3.041, "highest_filled_state_shares": {"O": 0.95, "Si": 0.0, "Hf": 0.05, "Nb": 0.0}, "lowest_empty_state_shares": {"O": 0.33, "Si": 0.01, "Hf": 0.05, "Nb": 0.62}, "threshold_shift_V": -0.075, "largest_force_left_eV_per_angstrom": 0.132, "dopants": {"Nb": {"effective_coordination_number": 4.08, "oxygen_bond_angstrom": 1.874, "share_of_its_oxygens_on_Si": 0.41, "share_of_its_oxygens_on_Hf": 0.53}}, "Si_O_Si_bridges": 43, "oxygens_on_one_Si": 10, "O_O_bonds": 0}, "structure_from_the_learned_potentials": {"cell_angstrom": [10.5, 10.5, 28.0], "elements": "O Si O O O Si Si Si Si O O Si O O Si O O Si O O O Si O O O O O Si Si Si O O O O O Si O Si O Si O O O Si Si O O O Si Si O O Si O Si O O O O O O Si O O Si O O O O O O Si Hf O O Hf O Hf O Hf O O Hf O Hf O O O O O Hf Hf Hf O O Hf O O O Hf O Hf O Hf O O O O Hf Hf Hf Hf O Hf O O O Hf O O O O O Hf O Hf O O O O Hf O O O O Hf O O O O O Hf O O Nb O O O O Nb O O Nb O O O O Nb", "tags": "00010110100001111010110111100011010001011100000110011110100001100101011122221121112222111111222122112222111122111222211221212211111221112122221111111111111111", "positions_angstrom": [[9.705, 2.914, 5.194], [5.353, 4.503, 6.605], [2.316, 9.972, 5.719], [5.985, 3.733, 10.528], [0.91, 6.389, 7.534], [6.599, 6.168, 14.09], [5.934, 0.116, 11.405], [0.956, 6.766, 5.935], [9.023, 5.963, 12.026], [6.154, 0.969, 7.8], [7.594, 1.298, 5.632], [10.492, 2.656, 8.344], [0.578, 3.699, 7.249], [7.758, 8.831, 9.781], [4.75, 2.69, 10.784], [1.457, 7.437, 9.783], [1.87, 10.001, 10.197], [9.18, 1.547, 5.97], [5.332, 10.104, 9.992], [6.654, 5.392, 6.225], [0.965, 4.162, 17.302], [1.965, 8.513, 10.848], [1.204, 1.643, 8.722], [0.873, 3.577, 11.569], [6.533, 5.044, 15.18], [5.27, 1.534, 11.824], [2.424, 6.515, 18.358], [7.882, 5.614, 7.231], [3.874, 9.891, 6.255], [2.011, 6.292, 8.72], [7.796, 6.347, 13.025], [6.441, 6.315, 9.879], [5.508, 2.968, 6.088], [10.387, 6.07, 12.841], [10.183, 0.298, 5.621], [0.75, 9.684, 6.184], [4.953, 0.424, 5.552], [7.778, 7.234, 9.535], [9.308, 1.839, 7.569], [2.214, 4.45, 11.304], [9.824, 0.076, 9.825], [3.487, 3.452, 11.373], [0.666, 5.363, 5.112], [6.073, 1.426, 6.234], [3.725, 6.947, 6.418], [9.153, 5.271, 6.386], [5.13, 4.514, 8.226], [2.178, 5.021, 9.732], [9.804, 3.262, 11.307], [10.303, 4.247, 5.927], [4.221, 5.457, 5.96], [9.764, 3.084, 9.7], [0.809, 0.111, 9.134], [9.287, 9.158, 11.947], [6.306, 4.764, 9.334], [3.804, 10.355, 7.819], [9.282, 2.16, 12.354], [2.442, 7.147, 5.482], [4.506, 8.368, 6.18], [0.769, 9.697, 7.817], [0.193, 8.203, 5.718], [8.641, 9.872, 10.658], [7.525, 0.405, 11.257], [7.91, 7.113, 7.881], [4.909, 0.551, 8.769], [3.488, 8.084, 11.225], [7.689, 4.542, 8.452], [4.34, 1.924, 9.416], [3.37, 6.848, 8.014], [9.955, 6.69, 18.55], [8.756, 4.447, 11.587], [10.484, 9.257, 13.033], [0.984, 6.572, 22.449], [0.976, 2.57, 20.881], [0.984, 5.095, 21.066], [4.482, 1.318, 22.462], [6.893, 2.211, 14.8], [9.947, 0.007, 17.497], [2.734, 5.421, 22.882], [0.898, 2.715, 18.725], [5.468, 10.449, 15.293], [6.745, 7.596, 14.943], [6.232, 3.981, 21.355], [6.234, 0.169, 22.888], [0.98, 1.314, 22.461], [7.98, 10.348, 21.067], [8.185, 3.74, 17.087], [2.659, 3.679, 19.117], [4.042, 8.404, 16.911], [7.706, 6.325, 17.519], [6.338, 4.81, 17.214], [0.971, 1.45, 15.073], [7.983, 6.57, 22.452], [4.479, 7.818, 20.874], [0.982, 10.35, 21.06], [8.412, 1.416, 13.977], [2.731, 2.611, 22.836], [7.977, 2.571, 20.876], [9.474, 1.007, 15.681], [9.654, 5.145, 17.308], [6.235, 7.861, 22.829], [7.982, 1.319, 22.46], [4.483, 10.346, 21.073], [2.732, 3.979, 21.36], [2.468, 5.415, 15.485], [6.215, 8.517, 19.08], [2.768, 8.959, 19.292], [5.238, 6.372, 13.213], [6.232, 9.233, 21.357], [9.731, 9.235, 21.346], [5.695, 1.707, 16.375], [3.036, 4.8, 17.434], [1.254, 8.587, 12.308], [4.483, 6.566, 22.457], [2.726, 7.864, 22.827], [9.725, 2.615, 22.838], [7.978, 7.821, 20.867], [1.072, 7.955, 18.709], [4.746, 3.522, 16.774], [9.733, 5.426, 22.88], [4.482, 5.094, 21.066], [7.734, 10.062, 14.023], [9.733, 7.866, 22.817], [4.313, 7.72, 18.717], [4.479, 2.567, 20.877], [2.731, 9.232, 21.352], [4.799, 5.898, 17.931], [1.053, 1.407, 17.13], [9.681, 9.154, 19.195], [8.378, 9.096, 16.935], [8.092, 7.864, 18.719], [9.734, 0.171, 22.877], [6.232, 5.419, 22.88], [7.016, 1.256, 17.729], [4.016, 0.794, 17.177], [8.0, 2.593, 18.795], [2.728, 0.169, 22.881], [0.902, 3.316, 14.386], [7.982, 5.098, 21.064], [0.984, 7.82, 20.863], [6.229, 2.612, 22.831], [9.73, 3.983, 21.361], [6.5, 3.914, 19.127], [0.849, 9.173, 17.157], [8.209, 8.703, 15.094], [2.342, 5.406, 12.61], [5.659, 9.414, 12.458], [10.2, 5.693, 15.475], [9.901, 8.4, 14.338], [1.108, 5.176, 14.239], [2.601, 0.493, 14.845], [9.735, 3.893, 19.195], [3.824, 9.966, 15.921], [8.933, 6.751, 10.58], [3.51, 8.547, 14.229], [9.716, 1.367, 18.913], [0.177, 0.261, 13.57], [4.435, 8.028, 12.833]]}, "structure_after_r2SCAN": {"cell_angstrom": [10.5, 10.5, 28.0], "elements": "O Si O O O Si Si Si Si O O Si O O Si O O Si O O O Si O O O O O Si Si Si O O O O O Si O Si O Si O O O Si Si O O O Si Si O O Si O Si O O O O O O Si O O Si O O O O O O Si Hf O O Hf O Hf O Hf O O Hf O Hf O O O O O Hf Hf Hf O O Hf O O O Hf O Hf O Hf O O O O Hf Hf Hf Hf O Hf O O O Hf O O O O O Hf O Hf O O O O Hf O O O O Hf O O O O O Hf O O Nb O O O O Nb O O Nb O O O O Nb", "tags": "00010110100001111010110111100011010001011100000110011110100001100101011122221121112222111111222122112222111122111222211221212211111221112122221111111111111111", "positions_angstrom": [[9.705, 2.914, 5.194], [5.353, 4.503, 6.605], [2.316, 9.972, 5.719], [6.037, 3.682, 10.502], [0.91, 6.389, 7.534], [6.837, 6.192, 13.907], [6.015, 0.049, 11.419], [0.956, 6.766, 5.935], [9.279, 6.102, 11.965], [6.154, 0.969, 7.8], [7.594, 1.298, 5.632], [10.492, 2.656, 8.344], [0.578, 3.699, 7.249], [7.789, 8.809, 9.828], [4.811, 2.639, 10.794], [1.468, 7.411, 9.788], [1.944, 10.0, 10.119], [9.18, 1.547, 5.97], [5.46, 10.128, 9.959], [6.654, 5.392, 6.225], [1.468, 4.226, 16.944], [2.135, 8.51, 10.742], [1.204, 1.643, 8.722], [0.981, 3.738, 11.505], [6.984, 4.938, 14.832], [5.349, 1.475, 11.81], [2.958, 6.594, 18.016], [7.882, 5.614, 7.231], [3.874, 9.891, 6.255], [2.011, 6.292, 8.72], [8.188, 6.697, 13.078], [6.482, 6.297, 9.896], [5.508, 2.968, 6.088], [10.711, 6.205, 12.614], [10.183, 0.298, 5.621], [0.75, 9.684, 6.184], [4.953, 0.424, 5.552], [7.812, 7.219, 9.524], [9.308, 1.839, 7.569], [2.369, 4.502, 11.197], [9.842, 0.097, 9.811], [3.553, 3.415, 11.374], [0.666, 5.363, 5.112], [6.073, 1.426, 6.234], [3.725, 6.947, 6.418], [9.153, 5.271, 6.386], [5.13, 4.514, 8.226], [2.287, 4.981, 9.62], [9.914, 3.39, 11.287], [10.303, 4.247, 5.927], [4.221, 5.457, 5.96], [9.808, 3.213, 9.678], [0.83, 0.113, 9.128], [9.52, 9.016, 11.832], [6.314, 4.752, 9.334], [3.804, 10.355, 7.819], [9.47, 2.206, 12.255], [2.442, 7.147, 5.482], [4.506, 8.368, 6.18], [0.769, 9.697, 7.817], [0.193, 8.203, 5.718], [8.738, 9.81, 10.676], [7.648, 0.309, 11.423], [7.91, 7.113, 7.881], [4.909, 0.551, 8.769], [3.68, 8.084, 10.962], [7.689, 4.542, 8.452], [4.33, 1.901, 9.433], [3.37, 6.848, 8.014], [10.484, 6.749, 18.217], [8.885, 4.556, 11.73], [10.737, 9.228, 12.899], [1.532, 6.638, 22.06], [1.524, 2.636, 20.492], [1.532, 5.162, 20.676], [5.03, 1.384, 22.073], [7.158, 2.109, 14.592], [10.455, 0.017, 17.072], [3.282, 5.488, 22.492], [1.418, 2.75, 18.32], [5.496, 10.569, 14.91], [6.797, 7.515, 14.889], [6.78, 4.048, 20.966], [6.782, 0.236, 22.499], [1.528, 1.381, 22.072], [8.528, 10.415, 20.678], [8.688, 3.755, 16.752], [3.162, 3.739, 18.735], [4.547, 8.521, 16.571], [8.226, 6.367, 17.124], [6.827, 4.821, 16.876], [1.23, 1.561, 14.623], [8.531, 6.637, 22.063], [5.027, 7.885, 20.485], [1.53, 10.416, 20.671], [8.587, 1.23, 13.734], [3.279, 2.678, 22.447], [8.525, 2.638, 20.487], [9.792, 1.077, 15.37], [10.13, 5.17, 17.046], [6.783, 7.928, 22.44], [8.53, 1.386, 22.071], [5.031, 10.413, 20.684], [3.28, 4.046, 20.971], [2.908, 5.598, 15.183], [6.768, 8.577, 18.704], [3.306, 9.035, 18.912], [5.58, 6.267, 12.898], [6.78, 9.299, 20.968], [10.279, 9.302, 20.957], [5.902, 1.688, 16.137], [3.531, 4.894, 17.089], [1.55, 8.598, 12.24], [5.031, 6.632, 22.068], [3.274, 7.93, 22.438], [10.273, 2.682, 22.449], [8.526, 7.887, 20.478], [1.626, 8.033, 18.345], [5.16, 3.586, 16.458], [10.281, 5.493, 22.49], [5.03, 5.161, 20.677], [7.979, 9.816, 14.013], [10.281, 7.933, 22.428], [4.87, 7.799, 18.332], [5.027, 2.634, 20.487], [3.279, 9.299, 20.963], [5.329, 5.974, 17.548], [1.45, 1.502, 16.654], [10.243, 9.212, 18.795], [8.869, 9.078, 16.61], [8.639, 7.901, 18.36], [10.282, 0.238, 22.488], [6.78, 5.486, 22.491], [7.283, 1.312, 17.464], [4.166, 0.865, 16.902], [8.473, 2.571, 18.404], [3.276, 0.236, 22.491], [1.367, 3.484, 14.12], [8.53, 5.165, 20.675], [1.532, 7.887, 20.474], [6.777, 2.679, 22.442], [10.278, 4.05, 20.972], [7.032, 3.973, 18.766], [1.484, 9.28, 16.767], [8.495, 8.367, 14.89], [2.664, 5.608, 12.346], [5.729, 9.286, 12.383], [10.582, 5.829, 15.226], [10.288, 8.41, 14.232], [1.486, 5.337, 14.033], [2.772, 0.476, 14.38], [10.264, 3.91, 18.827], [3.924, 10.032, 15.641], [9.041, 6.712, 10.456], [3.664, 8.356, 14.049], [10.195, 1.388, 18.475], [0.328, 0.289, 13.236], [4.537, 7.839, 12.631]]}, "run_times": ["melt and quench of 2 cells with the learned potential PET-MAD, 64 runs (158 atoms): 1,985 to 5,702 s each on 4 vCPUs (AMD EPYC, Intel Xeon).", "r²SCAN relaxation, 128 runs (158 atoms): 85 to 743 s each on 16 vCPUs (AMD EPYC, Intel Xeon).", "HSE06 single point, 4 runs (158 atoms): 402 to 542 s each on 16 vCPUs (AMD EPYC)."]}